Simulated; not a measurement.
{"formula": "NiZn2", "space_group": "Cmcm", "property": "relaxed structure and formation energy", "method": {"name": "r²SCAN", "program": "dft", "known_error": "On alloys and other crystals with few anions or none in our tests, it missed measured formation enthalpies by 0.05 eV per atom and volumes by 1.5% on average. Its competing phases and elements may have used any of our builds. Put on one zero, their energies agreed within 0.13 meV per atom in nine of ten, but about one magnetic run in fifty ended in another state."}, "notes": ["A learned potential took the relaxation's first steps, and DFT finished it. No distortion of lower symmetry was looked for, except any that an order of spins or orbitals brings, so the crystal may be unstable against one.", "The hull is built from a list of measured and predicted phases of these elements, in the same method. Most of those were relaxed by a learned potential and then loosely by DFT, which in a few left the potential's cell as it was.", "In our tests the cohesive energies of 22 transition metals missed by 0.4 eV per atom on average, and a compound carries its elements' errors in proportion.", "The states at the Fermi level are averaged over about 0.1 eV.", "A label such as Zn1 counts that element's sites, in the structure's order.", "The formation energy is relative to ferromagnetic fcc Ni and hcp Zn."], "values": {"formation_energy_eV_per_atom": -0.19, "energy_above_hull_meV_per_atom": 31, "cohesive_energy_eV_per_atom": 2.72, "band_gap_eV": 0.0, "states_at_fermi_level_per_eV_per_atom": 0.29, "unenhanced_sommerfeld_coefficient_mJ_per_K2_per_mol_of_atoms": 0.69, "density_g_per_cm3": 8.56, "volume_Å3_per_atom": 12.25, "magnetic_order": "none", "dimensions_of_bonding": 3, "is_polar": false, "nearest_neighbours_Å": {"Ni–Zn": 2.51, "Zn–Zn": 2.53}, "neighbours": {"Ni": "10 Zn (2 at 2.51, 6 at 2.54 and 2 at 2.67 Å) and 2 Ni at 2.76 Å [cuboctahedron]", "Zn1": "6 Ni (2 at 2.51 and 4 at 2.54 Å) and 6 Zn (4 at 2.59 and 2 at 2.79 Å) [cuboctahedron]", "Zn2": "8 Zn (4 at 2.53, 2 at 2.59 and 2 at 2.79 Å) and 4 Ni (2 at 2.54 and 2 at 2.67 Å) [cuboctahedron]"}, "lowest_mixture_of_other_formulas": [{"formula": "Ni16Zn53", "space_group": "Cmce", "share_of_atoms": 0.622, "formation_energy_eV_per_atom": -0.201, "structure_is_from": "the Materials Project"}, {"formula": "NiZn", "space_group": "P4/mmm", "share_of_atoms": 0.378, "formation_energy_eV_per_atom": -0.254, "structure_is_from": "the Materials Project"}], "energy_above_that_mixture_meV_per_atom": 31}, "structure": {"cell": {"a": 3.329, "b": 11.558, "c": 3.819}, "sites": [["Ni", "4c", 0, 0.0861, 0.25], ["Zn", "4c", 0, 0.424, 0.25], ["Zn", "4c", 0, 0.7519, 0.25]], "relaxed_in": "r²SCAN", "before_relaxation": {"source": "a calculated one from the Alexandria database", "space_group": "Cmcm", "cell": {"a": 3.444, "b": 11.697, "c": 3.822}, "sites": [["Ni", "4c", 0, 0.0865, 0.25], ["Zn", "4c", 0, 0.4241, 0.25], ["Zn", "4c", 0, 0.7519, 0.25]]}}, "notes_on_the_results": {"notes": ["Another structure of this formula, one built by analogy with a form of PdZn₂, in space group Cmm2, lies 2 meV per atom above the crystal, which counts as a tie, and has nearly the same volume.", "No lower state came from starting with parallel spins."]}, "run_times": {"relaxation_and_ground_state": ["The learned potential PET-OMat, first guess at the structure, which DFT may not use (6 atoms): 7 s on 4 vCPUs (Intel Xeon).", "r²SCAN single point, 5 runs (6 atoms): from 7 s (450 k-points, light settings) to 13 s (450 k-points, spin-polarised, light settings) on 4 vCPUs (AMD EPYC), summing to 52 s.", "r²SCAN relaxation (6 atoms, 480 k-points, 7 steps): 16 s on 4 vCPUs (AMD EPYC).", "r²SCAN relaxation (6 atoms, 1,200 k-points, 5 steps): 12 s on 16 vCPUs (AMD EPYC).", "r²SCAN single point with band energies (6 atoms, 576 k-points, bands at 491 k-points): 9 s on 16 vCPUs (AMD EPYC).", "Together these used 11 vCPU-minutes."]}}